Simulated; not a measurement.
{"formula": "MoNi14Pt", "space_group": "Amm2", "property": "plasma frequency and Fermi velocity", "method": {"name": "r²SCAN", "program": "The DFT code and BoltzTraP2 26.3.1", "known_error": "In our tests on 28 metals, its plasma frequencies missed the measured ones by 13% in the median and were mostly too high, most of all in the magnets Fe and FeSn, at 1.7 and 2.6 times the measured."}, "notes": ["BoltzTraP2 interpolated the bands from 1296 irreducible k-points. The sums over the Fermi surface are at 300 K, without spin–orbit coupling. The plasma frequency is Drude's, unscreened. All electrons are taken to have one mean free path λ, which isn't calculated. Correlations that make electrons heavier are left out.", "These are the figures of the magnetic order that is given, and can change much with that order.", "The remaining notes are on the crystal's structure and ground state.", "r²SCAN can give a metal moments that are too large, or that the real one lacks, and can choose the wrong order."], "structure": {"cell": {"a": 8.197, "b": 5.072, "c": 8.664}, "sites": [["Mo", "2a", 0, 0, 0], ["Ni", "2b", 0.5, 0, 0.1617], ["Ni", "2b", 0.5, 0, 0.6621], ["Ni", "4c", 0.2537, 0, 0.8299], ["Ni", "4c", 0.2566, 0, 0.328], ["Ni", "4d", 0, 0.2481, 0.7488], ["Ni", "4e", 0.5, 0.2487, 0.9122], ["Ni", "8f", 0.2576, 0.2459, 0.0816], ["Pt", "2a", 0, 0, 0.5002]], "relaxed_in": "r²SCAN", "starting_structure": "a calculated one from the Alexandria database"}, "values": {"plasma_frequency_eV": 3.16, "rms_fermi_velocity_1e5_m_per_s": 2.01, "resistivity_times_mean_free_path_1e-16_ohm_m2": 12.2, "lowest_plasma_frequency_eV": 2.26, "highest_plasma_frequency_eV": 3.62, "resistivity_times_mean_free_path_along_best_axis_1e-16_ohm_m2": 9.26, "resistivity_times_mean_free_path_along_worst_axis_1e-16_ohm_m2": 19.8, "spin_polarisation_of_current_percent": 19}, "ground_state": {"method": "r²SCAN", "program": "dft", "energy_above_hull_meV_per_atom": 82, "magnetic_order": "ferromagnetic"}, "notes_on_the_results": {"notes": ["The plasma frequency is 3.62 eV along b, 3.42 along c and 2.26 along a, with a root mean square of 3.16.", "The resistivity times λ is 9.26 × 10⁻¹⁶ Ω m² along b, 11.6 along c and 19.8 along a, with a harmonic mean of 12.2.", "The mean plasma frequency is 2.44 eV for the majority spin and 2.01 eV for the minority spin, which add in squares. In these sums the two spins have 0.18 and 0.89 states per eV and atom, with root-mean-square velocities of 3.80 and 1.40 × 10⁵ m/s. With one relaxation time, the current's spin polarisation is 19%, in favour of the majority spin."]}, "run_times": {"this_property": ["r²SCAN single point with band energies, 15 runs (16 atoms, 1,200 k-points, spin-polarised): from 2.1 min (bands at 93 k-points) to 5.8 min (bands at 253 k-points) on 16 vCPUs (Intel Xeon), summing to 55 min.", "BoltzTraP2, band interpolation and Boltzmann transport, 4 runs (16 atoms, 31 bands): from 10 s (93 irreducible k-points) to 26 s (1,296 irreducible k-points) on 4 vCPUs (AMD EPYC), summing to 62 s.", "Together these used 15 vCPU-hours."]}}